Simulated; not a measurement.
{"formula": "Ba2ScV3O11", "space_group": "P2_1/c", "property": "Bader charges", "method": {"name": "r²SCAN, with Bader's analysis of the density", "program": "our DFT code", "known_error": "In our tests on over 100 crystals, our DFT code's and VASP's mean charges of an element differed by 0.01 e in the median, and by about 0.3 e at most, in perchlorates, where our DFT code's match a calculation with all the electrons."}, "notes": ["Sites are numbered by element in the order of the structure's list, and are given only where an element's atoms differ by 0.05 e or more.", "A Bader charge is not an oxidation state: in a salt it's usually smaller, and in an alloy it also counts how the atoms share the space.", "Our own script averages the atoms' charges, and gives any maximum of the density on a bond between two like atoms of a non-metal or metalloid to those atoms.", "The remaining notes are on the crystal's structure and ground state.", "In our tests on thirteen oxides of pentavalent V, the gap in r²SCAN was from 13% narrower than the measured one to 30% wider, and more often wider."], "caution": "The crystal's structure or ground state is in some doubt; see the notes after the results.", "structure": {"cell": {"a": 12.024, "b": 7.664, "c": 11.356, "beta": 103.1}, "sites": [["Ba", "4e", 0.0559, 0.2435, 0.3897], ["Ba", "4e", 0.2745, 0.7322, 0.9431], ["Sc", "4e", 0.4977, 0.541, 0.7635], ["V", "4e", 0.1868, 0.0134, 0.1699], ["V", "4e", 0.1936, 0.0257, 0.6725], ["V", "4e", 0.4061, 0.2504, 0.9552], ["O", "4e", 0.1119, 0.5656, 0.7652], ["O", "4e", 0.1197, 0.5599, 0.0429], ["O", "4e", 0.123, 0.559, 0.5335], ["O", "4e", 0.1346, 0.5495, 0.2812], ["O", "4e", 0.1674, 0.2551, 0.6624], ["O", "4e", 0.2842, 0.138, 0.4303], ["O", "4e", 0.3237, 0.565, 0.7073], ["O", "4e", 0.3338, 0.5348, 0.1966], ["O", "4e", 0.3796, 0.0426, 0.9732], ["O", "4e", 0.4722, 0.2274, 0.3293], ["O", "4e", 0.5015, 0.1694, 0.5864]], "relaxed_in": "r²SCAN", "starting_structure": "a calculated one from the Materials Project"}, "values": {"mean_charges_e": {"Ba": 1.68, "Sc": 2.15, "V": 2.24, "O": -1.11}, "charges_of_unlike_sites_e": {"O1": -1.06, "O2": -1.07, "O3": -1.04, "O4": -1.05, "O5": -1.17, "O6": -1.07, "O7": -1.15, "O8": -1.15, "O9": -1.03, "O10": -1.25, "O11": -1.21}, "mean_basin_volumes_Å3": {"Ba": 23.7, "Sc": 9.6, "V": 7.5, "O": 15.9}}, "ground_state": {"method": "r²SCAN", "program": "our DFT code", "energy_above_hull_meV_per_atom": 12, "magnetic_order": "none"}, "notes_on_the_results": {"notes": ["The remaining notes are on the crystal's structure and ground state.", "The crystal's relaxation moved far from the starting structure."]}, "run_times": {"this_property": ["Our DFT code, r²SCAN single point with Bader charges (68 atoms, 36 k-points): 73 s on 16 vCPUs (Intel Xeon)."]}}